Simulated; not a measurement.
{"formula": "Ba5Pt2Au2", "space_group": "Cmce", "property": "Mössbauer parameters", "of": {"nucleus": "197Au"}, "method": {"name": "r²SCAN", "program": "dft", "known_error": "Those of linear gold(I) were 11 to 38% too small, and those of square-planar gold(III) up to 1.9 mm/s off, most of all where the measured one is near zero."}, "notes": ["Spin–orbit coupling is left out, which can move the gradients at and beside Pt and Au. In our tests it moved some heavy elements' by next to nothing, and Bi's in Bi₂Se₃ by over half.", "The line was fitted to shifts from −1.47 to +2.45 mm/s, so one outside that range may be further off."], "values": {"sites": {"Au": {"isomer_shift_mm_per_s": null, "quadrupole_splitting_mm_per_s": -0.81, "Vzz_1e21_V_per_m2": -7.52, "asymmetry": 0.27, "Vzz_axis": "at 90° to its shortest bond (to Ba)"}}}, "structure": {"cell": {"a": 16.552, "b": 8.58, "c": 8.549}, "sites": [["Ba", "4a", 0, 0, 0], ["Ba", "16g", 0.132, 0.1671, 0.3363], ["Pt", "8f", 0, 0.1249, 0.6235], ["Au", "8d", 0.2018, 0, 0]], "relaxed_in": "r²SCAN", "starting_structure": "a calculated one from the Alexandria database"}, "ground_state": {"method": "r²SCAN", "program": "dft", "energy_above_hull_meV_per_atom": 14, "magnetic_order": "none"}, "notes_on_the_results": {"notes": ["The parameters are for atoms at rest. Velocities are for the γ ray of 77.3 keV. The splitting has the sign of eQVzz, for the ground level's tabulated quadrupole moment Q of +547 mb (Stone, IAEA, INDC(NDS)-0833, 2021).", "At Au the isomer shift comes out as +8.13 mm/s.", "By Löwdin's projections in the DFT code, Au's d orbitals hold 9.72 electrons, and dxy + dx²−y² − (dxz + dyz)/2 − dz² is −0.02, with z along the axis of Vzz. These counts move charge from anions to cations, so they compare only between sites with like neighbours, and to about 0.03 electron. A positive imbalance makes Vzz more positive, but uneven p orbitals, which aren't counted, often outweigh it.", "The isomer shift is against a source in Pt, from the density at the nucleus by a straight line that is fitted to the measured shifts of 12 sites. It misses those by nearly a fifth of their range, so the shift isn't given as a value."]}, "run_times": {"this_property": ["r²SCAN single point with electric field gradients (18 atoms, 320 k-points): 2.4 min on 4 vCPUs (Intel Xeon).", "r²SCAN single point with electric field gradients on a coarser k-mesh as a check (18 atoms, 144 k-points): 73 s on 4 vCPUs (Intel Xeon).", "r²SCAN single point (18 atoms, 144 k-points): 20 s on 16 vCPUs (AMD EPYC).", "Together these used 20 vCPU-minutes."]}}